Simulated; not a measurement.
{"formula": "CuInSe2", "space_group": "I-42d", "property": "sound speeds, the Debye temperature, and rough estimates of the thermal conductivity", "method": {"name": "Christoffel's equation for sound, starting from the crystal as relaxed in BLYP", "program": "dft", "run_in": "BLYP", "by_quantity": ["Debye temperature, longitudinal speed of sound, transverse speed of sound: BLYP, from the elastic constants"], "in_general": "The elastic constants, from strained cells in the ground state's own method, give the speeds and the Debye temperature. Cahill's model gives the conductivity of a glass, and Slack's formula a rough one for the crystal, with no scattering calculated and the anharmonicity guessed from Poisson's ratio. In our test on 51 measured crystals, with r²SCAN's elastic constants, Slack's was typically off by a factor of 2.6, either way. The ground state's own program gives the stresses. Our own scripts fit the elastic constants to them, and apply the published formulas."}, "values": {"longitudinal_sound_speed_of_a_polycrystal_in_km/s": 3.73, "shear_sound_speed_of_a_polycrystal_in_km/s": 2.02, "Debye_mean_of_the_sound_speeds_in_km/s": 2.23, "highest_sound_speed_in_any_direction_in_km/s": 4.0, "lowest_sound_speed_in_any_direction_in_km/s": 1.58, "acoustic_impedance_of_a_polycrystal_in_MRayl": 19.2, "Debye_temperature_from_the_elastic_constants_in_K": 221, "least_lattice_thermal_conductivity_at_300_K_by_Cahill's_model_in_W/(m_K)": 0.46, "lattice_thermal_conductivity_at_300_K_by_Slack's_formula_in_W/(m_K)": null}, "structure": {"cell": {"a": 6, "c": 12.07}, "sites": [["Cu", "4a", 0, 0, 0], ["In", "4b", 0, 0, 0.5], ["Se", "8d", 0.2209, 0.25, 0.125]], "relaxed_in": "BLYP", "starting_structure": "a measured one from the Crystallography Open Database"}, "notes_on_the_results": {"notes": ["Sound, from the elastic constants by the DFT code's BLYP: in a polycrystal 3.73 km/s lengthwise and 2.02 in shear, from a bulk modulus of 43.7 GPa, a shear modulus of 20.9 GPa and a density of 5.14 g/cm³. Its acoustic impedance is 19.2 MRayl.", "The three waves' speeds in km/s are 3.44, 2.38 and 2.37 along a; 3.45, 2.37 and 2.37 along c. Over all directions they range from 1.58 to 4.00.", "Debye temperature: 221 K, from a mean speed of 2.23 km/s, which is over the single crystal's directions and weights the slowest waves most.", "Cahill's model gives 0.46 W/(m K) at 300 K for the conductivity that its lattice would have as a glass, which is roughly the least that it could have.", "In BLYP it is a metal, whose electrons carry and scatter heat, so Slack's estimate is left out."]}, "run_times": {"this_calculation": ["BLYP relaxation in a fixed cell for the elastic constants, 4 runs (8 atoms, 11×11×11 k-mesh): from 90 s (6 steps) to 6.3 min (7 steps) on 16 vCPUs, summing to 12 min."]}}